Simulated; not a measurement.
{"formula": "Zr5RuRh4", "space_group": "P4/mmm", "property": "orbital make-up of the electronic states", "method": {"name": "r²SCAN, with Löwdin's projections of the states", "program": "our DFT code", "known_error": "In our tests on 61 crystals, our DFT code and VASP agreed within 0.05 eV on a centre and 1 point on a share nine times in ten, but another choice of orbitals often changes a share by 10 to 60% of itself, and typically moves a centre by 0.1 eV, or by 0.3 for an early metal's d and 0.7 for a metal's p."}, "notes": ["Our DFT code projects the states on free atoms' orbitals, made orthogonal by Löwdin's method, and our own script averages over energy, so counts and shares are approximate.", "A shell's centre is the mean energy of the middle 80% of its filled states, over all its element's atoms, and its marks are the means around their 10% and 90% points. Its count includes its share of the bonds, so a formally empty shell has one too.", "Energies are from the Fermi level, and states are counted down to −12 eV, or −17 for Zr 4d. A shell may have gaps between its marks, so its centre is a mean and needn't be a level. Weight in a distant band can pull a mark far out, and the centre too.", "Densities of states are of both spins, and are converged to about 5%, except beside narrow peaks and in dips. Those at the Fermi level are averaged over about 0.1 eV, so beside a steep edge they take in its tail.", "The rest of the states lies in shells that aren't named, such as most elements' outer s, or in no orbital, as between the atoms. Most metals' empty p shells aren't projected on, so their neighbours' counts and shares take in part of that weight."], "structure": {"cell": {"a": 3.254, "c": 16.61}, "sites": [["Zr", "1a", 0, 0, 0], ["Zr", "2g", 0, 0, 0.2006], ["Zr", "2g", 0, 0, 0.4013], ["Ru", "1d", 0.5, 0.5, 0.5], ["Rh", "2h", 0.5, 0.5, 0.1012], ["Rh", "2h", 0.5, 0.5, 0.3017]], "relaxed_in": "r²SCAN", "starting_structure": "a calculated one from the Alexandria database"}, "values": {"filled_shells": {"Zr 4d": {"electrons_per_atom": 2.9, "centre_eV": -3.07, "lower_mark_eV": -4.7, "upper_mark_eV": -0.6}, "Ru 4d": {"electrons_per_atom": 7.4, "centre_eV": -2.93, "lower_mark_eV": -4.4, "upper_mark_eV": -1.7}, "Rh 4d": {"electrons_per_atom": 8.3, "centre_eV": -3.27, "lower_mark_eV": -4.6, "upper_mark_eV": -1.6}}, "states_at_the_fermi_level_per_eV_per_atom": 0.84, "mean_states_per_eV_per_atom_in_ranges_from_the_fermi_level": {"−1.5 to 0 eV": 0.47, "−0.3 to 0 eV": 0.78, "0 to 0.3 eV": 0.89, "0 to 1.5 eV": 1.23}, "shares_at_the_fermi_level_percent": {"Zr 4d": 46, "Rh 4d": 35, "Ru 4d": 5, "the rest": 14}, "states_at_the_fermi_level_per_eV_per_atom_of_its_element": {"Zr 4d": 0.78, "Ru 4d": 0.46, "Rh 4d": 0.73}}, "ground_state": {"method": "r²SCAN", "program": "our DFT code", "energy_above_hull_meV_per_atom": 62, "magnetic_order": "none"}, "notes_on_the_results": {"notes": ["Within 1.5 eV of the Fermi level the density of states, per eV and atom and averaged over about 0.1 eV, is highest (1.49) at +1.25 eV. Within 1.5 eV of the Fermi level it is lowest (0.28) at −0.80 eV."]}, "run_times": {"this_property": ["Our DFT code, r²SCAN single point with density of states (10 atoms, 363 k-points, 1,600-point k-mesh for the density of states): 17 s on 16 vCPUs (AMD EPYC)."]}}